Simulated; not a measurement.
{"formula": "LiPrO2", "space_group": "P2_1/c", "property": "refractive index and optical absorption", "method": {"name": "r²SCAN by independent particles, moved to HSE06's gap, without excitons, local fields, phonons or spin–orbit coupling", "program": "our DFT code"}, "notes": ["The 4f electrons of Pr are held in the core, so every transition from or to them is missing, and the real crystal can absorb light below these onsets.", "Coordinates of k are in the reciprocal axes of the conventional cell.", "The remaining notes are on the crystal's structure and ground state.", "Pr is calculated as trivalent, with its 4f electrons held in the core, so their moment and levels are left out. Its PAW file is pslibrary's, regenerated with an added f projector that was set by agreement with VASP.", "Pr's filled 4f level can really lie above the anions' bands, and narrow the gap greatly.", "The gap in r²SCAN is usually too narrow, unless a real 4f level lies inside it."], "caution": "The crystal's structure or ground state is in some doubt; see the notes after the results.", "structure": {"cell": {"a": 5.813, "b": 6.146, "c": 5.827, "beta": 102.26}, "sites": [["Li", "4e", 0.1638, 0.1418, 0.1888], ["Pr", "4e", 0.2989, 0.57, 0.1984], ["O", "4e", 0.0733, 0.6305, 0.7961], ["O", "4e", 0.4084, 0.2386, 0.9838]], "relaxed_in": "r²SCAN", "starting_structure": "a calculated one from the Materials Project"}, "values": {"refractive_index_at_long_wavelengths": 1.97, "electronic_permittivity": 3.88, "refractive_index_at_589_nm": 2.01, "refractive_index_at_589_nm_by_polarisation": {"along c": 1.99, "perpendicular to the bc plane": 2.01, "along b": 2.02}, "birefringence_at_long_wavelengths": 0.025, "birefringence_at_589_nm": 0.027, "abbe_number": 39, "onset_of_direct_absorption_at_1_per_μm_eV": 5.48, "onset_above_band_gap_eV": 0.53, "onset_of_direct_absorption_at_10_per_μm_eV": 5.9, "direct_absorption_at_589_nm_per_μm": 0, "efficiency_of_an_ideal_solar_cell_0.5_μm_thick_by_direct_absorption_percent": 0.0}, "ground_state": {"method": "r²SCAN", "program": "our DFT code", "energy_above_hull_meV_per_atom": 0, "magnetic_order_without_4f_moments": "none"}, "notes_on_the_results": {"notes": ["Every transition is moved up by 1.00 eV, which makes the least direct gap 5.27 eV, as in HSE06. The band gap in HSE06 is 4.96 eV, and without phonons nothing is absorbed between the two.", "The transition across r²SCAN's least direct gap, at the zone-boundary point k = (0.5, 0, 0), is weak: its Kane energy 2|p|²/m is 0.08 eV, as a mean over polarisations. The first transition at that point whose mean Kane energy is 1 eV or more lies 2.09 eV higher.", "Some polarisation reaches 1 per μm at 5.43 eV, and at 5.61 eV all of them do, a spread of 0.19 eV. The first polarisation lies at 50° from c and the last at 39° from c, 89° apart.", "Up to 12 eV, the mean ε₂, smoothed, has a peak of 8.0 at 10.1 eV.", "The onsets share the error of HSE06's gap. In our tests on crystals other than halides to which it gave 4 to 6 eV, HSE06 missed 14 measured band gaps by 0.4 eV on average, nearly always too narrow, and 28 edges of absorption by as much, either way.", "The remaining notes are on the crystal's structure and ground state.", "Learned potentials relaxed some other structures of this formula and put them higher, and DFT didn't calculate them, so one may still be lower."], "on_the_method": {"known_error": "We have no test with 4f electrons held in the core, and in our tests on 54 other crystals with direct gaps over 1.2 eV, it missed the refractive index measured below the gap by 3% on average."}}, "run_times": {"this_property": ["Our DFT code, HSE06 single point with band energies (16 atoms, 30 k-points, bands at 8 k-points): 1.9 min on 16 vCPUs (AMD EPYC).", "Our DFT code, r²SCAN single point with independent-particle optics, 2 runs (16 atoms, 90 k-points): 24 s (1 k-point for the optics, 47 empty bands) and 5.7 min (66 empty bands) on 4 vCPUs (AMD EPYC).", "Together these used 55 vCPU-minutes."]}}